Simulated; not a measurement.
{"formula": "SrAgAsO4", "space_group": "Cmcm", "property": "point defect", "of": {"defect": "interstitial O"}, "method": {"name": "r²SCAN supercell at one k-point, searched from several starting structures in PBEsol, corrected for its size, and set against HSE06's band edges", "program": "VASP 6.6.1, with our DFT code for the band edges and the permittivity, and pydefect 0.10.1 for the correction"}, "notes": ["Charges from 0 to −2 were calculated, in a supercell of 84 atoms whose images lie 9.7 Å apart. There, at one mean-value k-point, away from Γ, VASP relaxed nine defect structures with PBEsol, and then, with r²SCAN, the best at each charge that the defect held. A relaxation stops, often at its first step in the second functional, once it is predicted to gain under 4 meV more in the first or 8 meV in the second, and that gain is counted. One that runs out of steps may have up to 50 meV left. The size correction (after Kumagai and Oba) uses a static permittivity of 7.4 to 13.7 by axis.", "Each charge's spin was chosen at a k-point that splits degenerate levels, and in PBEsol unless another came close there, so a higher one may be the true one. Only its likeliest places were calculated, so a lower one may have been missed. Only the nearest neighbours are listed, so longer bonds may be left out.", "The remaining notes are on the crystal's structure and ground state.", "r²SCAN puts Cu's and Ag's filled d levels too high, so such a compound's gap is typically 0.8 to 1.5 eV too narrow, and can close."], "caution": "Some of these results are doubtful; see the notes after them.", "values": {"stable_charges": null, "transition_levels": null, "formation_energy_with_fermi_level_at_valence_band_top_eV": null, "formation_energy_with_fermi_level_in_mid_gap_eV": null}, "structure": {"cell": {"a": 6.1, "b": 9.677, "c": 7.206}, "sites": [["Ag", "4c", 0, 0.3146, 0.25], ["Sr", "4a", 0, 0, 0], ["As", "4c", 0, 0.647, 0.25], ["O", "8f", 0, 0.2521, 0.5593], ["O", "8g", 0.2231, 0.541, 0.25]], "relaxed_in": "r²SCAN", "starting_structure": "a calculated one, made by putting other elements into a structure from the Materials Project or the Crystallography Open Database and relaxing it with the learned potential PET-OMat"}, "ground_state": {"method": "r²SCAN", "program": "our DFT code", "energy_above_hull_meV_per_atom": 37, "magnetic_order": "none"}, "notes_on_the_results": {"notes": ["The band edges are HSE06's, by our DFT code, 3.1 eV apart. Aligned by the mean electrostatic potential, HSE06's valence-band top lies 0.83 eV below r²SCAN's, and its conduction-band bottom 0.41 eV above r²SCAN's, whose gap is 1.88 eV with the supercell's settings. Unless it is said below, a deep level stays put while those edges move, so its depth changes by that edge's shift.", "The defect's levels aren't settled, since at a charge of −2 the whole cell rearranged. Started from the same rearrangement, the perfect supercell gains nothing that matters in PBEsol, so the rearrangement is the defect's own, and reaches too far for this cell.", "The study goes on without counting those runs of the defect, so none of the numbers below is settled. That leaves no calculated state at a charge of −2, though one there may be stable. It may lie far lower, so any formation energy below may be far too high, and any charge beyond those that were calculated is a guess. As the Fermi level rises through the gap, the defect's charge goes from 0 to −1. (0/−1) lies 1.52 eV above the valence-band top and 1.60 eV below the conduction-band bottom.", "At a charge of −1, with one unpaired electron and 79% of the atoms' spin on two O and one Ag, it has 1 As at 1.82 Å, 1 Ag at 2.06 Å and 1 Sr at 2.65 Å, and 3 O atoms have moved 0.6 to 0.8 Å off their sites. At a charge of 0, it has 1 As at 1.92 Å, 2 Ag at 1.96 to 2.31 Å and 1 Sr at 2.57 Å, and 3 O atoms have moved 0.8 to 1.1 Å off their sites.", "Formation energy, not settled: 2.30 eV with the Fermi level in mid-gap (2.34 eV at the valence-band top and 0.74 eV at the conduction-band bottom), with a chemical potential, counted from the element at 0 K, of −0.79 eV for O, in equilibrium with elemental Ag, solid Sr₃(AsO₄)₂ from the Materials Project, solid Ag₃AsO₄ (structure by analogy) and solid SrAs₂O₆ from the Materials Project. By these energies the crystal can't form from O₂ at 1000 K and 1 bar (−1.10 eV for O), so, of the growths that its competing phases allow, the one that needs the least of that gas is taken, whether or not it is the best. These energies put the crystal 37 meV per atom above its competing phases of other formulas, so it is taken as level with them, which narrows the chemical potentials' range or fixes them.", "At a charge of 0 the defect can capture an electron from the conduction-band bottom, which frees 1.60 eV. Its luminescence isn't settled, since its levels aren't, so these numbers are only for information. The atoms then rearrange, by 23.2 amu^½ Å in mass-weighted distance, and give 1.00 eV to phonons, so the emission peaks at 0.60 eV. Of that relaxation, 0.28 eV is the correction for the cell's size, mostly for the ions' polarisation beyond it. The motion and its forces are only those within the cell. An atom moves by 1.5 Å or more, so that distance is too long if a like site lies nearer. By the forces that set off that motion, the phonons' mean energy is 59 meV, and so the Huang–Rhys factor is 17. That makes the band 0.57 eV wide at half its height in the cold, and 0.63 eV at 300 K. The two states' parabolas cross 0.09 eV up, which is the classical barrier to capture without light. Any error in HSE06's gap passes into these energies.", "No run was made at a positive charge, since the search stops where PBEsol shows no level of the defect's own for more holes, so such a state isn't ruled out.", "These further numbers aren't settled. A state at a charge of −2 isn't counted, since the whole cell rearranged. If it is counted, then by r²SCAN's own states, at 0, −1 and −2, (−1/−2) lies 1.55 eV below the conduction-band bottom."], "on_the_method": {"known_error": "This sort of defect wasn't checked systematically, but donors' levels deeper than 0.1 eV were 0.4 eV from measured ones on average, and anion vacancies' 0.6 eV; formation energies were 0.5 eV off for Schottky and Frenkel pairs, nearly all in halides, and a like calculation of neutral oxygen vacancies was 0.8 eV off."}}, "run_times": {"this_property": ["Our DFT code, r²SCAN single point (14 atoms, 48 k-points): 7 s on 4 vCPUs (Intel Xeon).", "Our DFT code, HSE06 single point with band energies (14 atoms, 48 k-points, bands at 3 k-points): 52 s on 16 vCPUs (AMD EPYC).", "Our DFT code, r²SCAN single point with band energies (14 atoms, 90 k-points, bands at 4 k-points): 12 s on 4 vCPUs (Intel Xeon).", "Our DFT code, r²SCAN DFPT Γ-point phonons, permittivity and Born charges with their ground state (14 atoms, 72 k-points, further k-points of its own for the field's response): 6.0 min on 4 vCPUs (AMD EPYC 7R43).", "pydefect, finite-size charge corrections, 8 runs: 2 to 4 s each on 4 vCPUs, summing to 19 s.", "Its runs, timed or not, include those on the perfect crystal, and any on an element, but not those behind its hull of competing phases."]}}